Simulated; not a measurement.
{"formula": "Ca6MgGa5", "space_group": "Cmmm", "property": "electric field gradients and quadrupole couplings", "method": {"name": "r²SCAN", "program": "dft", "known_error": "In our tests on 74 crystals, 83 quadrupole couplings of various elements lay typically 10% from the measured ones, and within 25% four times in five, though small ones can be far off."}, "caution": "Some of these results are doubtful; see the notes after them.", "values": {"sites": null}, "structure": {"cell": {"a": 5.213, "b": 15.724, "c": 7.349}, "sites": [["Ca", "4k", 0, 0, 0.2634], ["Ca", "8n", 0, 0.3277, 0.2518], ["Mg", "2b", 0.5, 0, 0], ["Ga", "2c", 0.5, 0, 0.5], ["Ga", "4i", 0, 0.1541, 0], ["Ga", "4j", 0, 0.1649, 0.5]], "relaxed_in": "r²SCAN", "starting_structure": "a calculated one from the Alexandria database"}, "ground_state": {"method": "r²SCAN", "program": "dft", "energy_above_hull_meV_per_atom": 58, "magnetic_order": "none"}, "notes_on_the_results": {"notes": ["The gradients are for atoms at rest. Vzz is the tensor's principal value of largest size, in 10²¹ V/m², and η its asymmetry. C_Q is the size of eQVzz/h, for ⁶⁹Ga, which has spin 3/2 and Q = +171 mb (Stone, IAEA, INDC(NDS)-0833, 2021). A site's number counts its element's sites in the structure's order. None is given as a value, since a gradient at Ga didn't settle.", "At Ga1, Vzz = −4.33 along c and η = 0.32, so ⁶⁹Ga has C_Q = 17.9 MHz and its NQR line at 9.11 MHz. A coarser mesh of k-points changes it by 5%.", "At Ga2, Vzz = +2.55 along c and η = 0.91, so ⁶⁹Ga has C_Q = 10.5 MHz and its NQR line at 5.95 MHz. A coarser mesh of k-points changes it by 8%.", "The gradient at Ga3 didn't settle, since its Vzz of about −0.33 changes by 0.10 on a coarser mesh of k-points.", "By Löwdin's projections, Ga1's p orbital along the axis of Vzz holds 1.04 electrons, and the two across it 0.75 each on average; Ga2's p orbital along the axis of Vzz holds 0.75 electrons, and the two across it 0.92 each on average. These counts move charge from anions to cations, so they compare only between sites with like neighbours, and to about 0.03 electron. In our tests such counts followed large changes of a gradient, but not always those of about 10%.", "Vzz at other sites: Ca1 +0.31 (with η = 0.92, so of unsure sign), Ca2 −0.29, Mg +0.45.", "At another element's site that isn't called unsure, a coarser mesh of k-points may change the gradient by up to a quarter, or by 0.04 × 10²¹ V/m² where it is small.", "The remaining notes are on the crystal's structure and ground state.", "The crystal's relaxation began in space group P2/m with 12 atoms in the primitive cell, and ended within 0.03 Å of the higher symmetry of space group Cmmm."]}, "run_times": {"this_property": ["r²SCAN single point with electric field gradients, 2 runs (12 atoms): 13 s (320 k-points) and 22 s (576 k-points) on 16 vCPUs (AMD EPYC).", "r²SCAN single point (12 atoms, 320 k-points): 19 s on 16 vCPUs (AMD EPYC).", "Together these used 14 vCPU-minutes."]}}